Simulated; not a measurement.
{"formula": "Na2Zn3(SeO3)4", "space_group": "C2/c", "property": "relaxed structure and ground state", "method": {"name": "r²SCAN0", "program": "dft", "in_general": "The crystal is relaxed with density functional theory in a plane-wave PAW code, using r²SCAN0, a hybrid of r²SCAN with a quarter of exact exchange, with spin. DFT starts from a learned potential's guess (PET-MAD or PET-OMat) where that lies near the starting structure, and from the starting structure too where the guess goes far. A few collinear magnetic orders are tried wherever a moment survives, and the relaxation keeps the starting symmetry unless such an order lowers it. All this is at 0 K, for perfectly ordered crystals, without zero-point energy, spin–orbit coupling, a Hubbard U or long-range dispersion forces. Here r²SCAN relaxes each crystal first and searches its magnetic orders. r²SCAN0 then relaxes it again on a coarser k-mesh, and its energy is corrected to the usual mesh by the change that r²SCAN shows between the two. In HSE06, where we tested it, that leaves an error of about 2 meV per atom in an insulator, and up to 20 in a metal. Where both functionals give a crystal no moments and a gap of over 0.15 eV, and r²SCAN shows that the coarser mesh displaces its structure, that is corrected in the same way."}, "values": {"volume_Å3_per_atom": 14.04, "density_g_per_cm3": 4.23, "formation_energy_eV_per_atom": -1.317, "band_gap_eV": 6.29, "least_direct_gap_eV": 6.41, "magnetic_order": "none"}, "structure": {"cell": {"a": 12.179, "b": 6.684, "c": 14.484, "beta": 90.09}, "sites": [["Na", "8f", 0.1274, 0.1328, 0.4658], ["Zn", "4e", 0, 0.2316, 0.25], ["Zn", "8f", 0.0071, 0.3121, 0.8685], ["Se", "8f", 0.1397, 0.3315, 0.0684], ["Se", "8f", 0.1803, 0.1013, 0.731], ["O", "8f", 0.032, 0.4008, 0.1402], ["O", "8f", 0.0681, 0.2136, 0.9853], ["O", "8f", 0.0984, 0.0874, 0.6372], ["O", "8f", 0.126, 0.3059, 0.78], ["O", "8f", 0.1278, 0.0871, 0.2956], ["O", "8f", 0.1736, 0.451, 0.5245]], "relaxed_in": "r²SCAN0", "starting_structure": "a measured one from the Crystallography Open Database", "before_relaxation": {"space_group": "C2/c", "cell": {"a": 12.141, "b": 6.731, "c": 14.552, "beta": 90.17}, "sites": [["Na", "8f", 0.1274, 0.1345, 0.463], ["Zn", "4e", 0, 0.2201, 0.25], ["Zn", "8f", 0.005, 0.3173, 0.8678], ["Se", "8f", 0.1392, 0.3296, 0.0681], ["Se", "8f", 0.1821, 0.1061, 0.7315], ["O", "8f", 0.0286, 0.393, 0.1397], ["O", "8f", 0.0703, 0.2133, 0.9828], ["O", "8f", 0.1, 0.0855, 0.6373], ["O", "8f", 0.1248, 0.3113, 0.7776], ["O", "8f", 0.1312, 0.0825, 0.2971], ["O", "8f", 0.1694, 0.4487, 0.5275]]}}, "measured": ["Measured at 293 K: a = 12.141 Å, b = 6.731 Å, c = 14.552 Å and β = 90.17° (Lü et al., Journal of Solid State Chemistry, 2016; COD 1560651). The relaxed volume is 0.8% smaller. In the measured cell, the relaxed fractional coordinates put every atom within 0.08 Å of its measured place."], "notes_on_the_results": {"notes": ["Relaxed Na₂Zn₃(SeO₃)₄: space group C2/c, 42 atoms in the primitive cell, 14.04 Å³ per atom, 4.23 g/cm³", "Neighbours: Na has 7 O (6 at 2.36 to 2.54 and 1 at 3.05 Å) [1 more O at 3.46 Å]. Zn1 has 4 O (2 at 1.95 and 2 at 1.99 Å) [ZnO₄ tetrahedron, angles 100 to 120°]. Zn2 has 5 O (4 at 1.94 to 1.98 and 1 at 2.69 Å) [1 more O at 2.85 Å]. Se1 and Se2 have 3 O at 1.64 to 1.74 Å [SeO₃ trigonal pyramid]. O1 has 1 Se at 1.74 Å, 2 Zn at 1.98 and 1.99 Å and 1 Na at 3.05 Å. O2 has 1 Se at 1.68 Å, 1 Zn at 1.96 Å (Se–O–Zn 131°) and 2 Na at 2.44 and 2.54 Å. O3 and O5 have 1 Se at 1.69 Å, 1 Zn at 1.95 to 1.98 Å (Se–O–Zn 112 to 119°) and 1 Na at 2.48 to 2.53 Å. O4 has 1 Se at 1.68 Å and 2 Zn at 1.94 and 2.69 Å. O6 has 1 Se at 1.64 Å and 2 Na at 2.36 and 2.49 Å. The shortest Na–Zn distance is 3.15 Å, Zn–Zn 3.44 Å and Na–Na 3.51 Å.", "Formation energy: −1.317 eV per atom, from bcc Na (space group Im-3m), hcp Zn (space group P6_3/mmc), trigonal Se (space group P3_121) and O₂ molecules.", "Magnetism: no moments.", "r²SCAN had relaxed the crystal to 14.20 Å³ per atom.", "Band gap (r²SCAN0): 6.29 eV, indirect, from the zone-boundary point k = (1, 0, 0) to a point near k = (0, 0.23, 0). The least direct gap is 6.41 eV, at a point near k = (0.87, 0, −0.41). On this structure r²SCAN's gap is 4.26 eV, and its least direct gap is 4.36 eV. Here k is in the reciprocal axes of the conventional cell."]}, "run_times": {"this_calculation": ["The learned potential PET-MAD, first guess at the structure, which DFT may not use (42 atoms): 13 s on 4 vCPUs (Intel Xeon).", "r²SCAN single point, 3 runs (42 atoms): from 26 s (16 k-points, spin-polarised) to 75 s (72 k-points) on 16 vCPUs (Intel Xeon), summing to 2.3 min.", "r²SCAN single point (42 atoms, 9 k-points): 10 s on 4 vCPUs (AMD EPYC).", "r²SCAN relaxation (42 atoms, 16 k-points, 6 steps): 34 s on 16 vCPUs (Intel Xeon).", "r²SCAN0 relaxation (42 atoms, 9 k-points, 7 steps): 2.8 min on 16 vCPUs (Intel Xeon).", "r²SCAN single point with band energies, 4 runs (42 atoms, 16 k-points): from 18 s (bands at 26 k-points) to 44 s (bands at 43 k-points) on 16 vCPUs, summing to 1.8 min.", "r²SCAN0 single point with band energies (42 atoms, 9 k-points, bands at 4 k-points): 2.2 min on 16 vCPUs (Intel Xeon).", "Together these used 2.6 vCPU-hours."]}}